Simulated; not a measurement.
{"formula": "Li4GeO4", "space_group": "Cmcm", "property": "point defect", "of": {"defect": "interstitial Li"}, "method": {"name": "r²SCAN supercell at one k-point, searched from several starting structures in PBEsol, corrected for its size, and set against HSE06's band edges", "program": "VASP 6.6.1, with our DFT code for the band edges and the permittivity, and pydefect 0.10.1 for the correction"}, "notes": ["Charges from +1 to −1 were calculated, in a supercell of 72 atoms whose images lie 9.5 Å apart. There, at one mean-value k-point, away from Γ, VASP relaxed seven defect structures with PBEsol, and then, with r²SCAN, the best at each charge that the defect held. A relaxation stops, often at its first step in the second functional, once it is predicted to gain under 4 meV more in the first or 8 meV in the second, and that gain is counted. One that runs out of steps may have up to 50 meV left. The size correction (after Kumagai and Oba) uses a static permittivity of 6.5 to 7.4 by axis.", "Only its likeliest places were calculated, so a lower one may have been missed. Only the nearest neighbours are listed, so longer bonds may be left out. HSE06 often makes so wide a gap too narrow, by a few tenths of an eV or, in the widest, by over 2 eV, so levels may lie further from one edge or both than is given, and one just inside the true gap may be missed. The edges' error also passes into the formation energies of charged states, and of those with a shallow or localised carrier.", "The remaining notes are on the crystal's structure and ground state.", "The gap in r²SCAN is typically 20 to 30% too narrow, by our tests."], "caution": "Some of these results are doubtful; see the notes after them.", "structure": {"cell": {"a": 7.754, "b": 7.307, "c": 6.038}, "sites": [["Li", "8e", 0.1612, 0, 0], ["Li", "8g", 0.1474, 0.2721, 0.25], ["Ge", "4c", 0, 0.6601, 0.25], ["O", "8f", 0, 0.2042, 0.5067], ["O", "8g", 0.1951, 0.5366, 0.25]], "relaxed_in": "r²SCAN", "starting_structure": "a measured one from the Crystallography Open Database"}, "values": {"host_band_gap_eV": 6.19, "stable_charges": null, "transition_levels": [{"charges": "+1/0", "above_valence_band_eV": null, "below_conduction_band_eV": null}], "formation_energy_with_fermi_level_at_valence_band_top_eV": {"+1": -2.55, "0": null}, "formation_energy_with_fermi_level_in_mid_gap_eV": 0.55, "growth_for_these_energies": {"favours_the_defect": "most", "chemical_potentials_from_elements_at_0_K_eV": {"Li": -1.11}, "in_equilibrium_with": ["elemental Ge", "solid Li₂O from the Materials Project"]}, "opposite_growth": {"chemical_potentials_from_elements_at_0_K_eV": {"Li": -2.73}, "in_equilibrium_with": ["O₂ gas at 1000 K and 1 bar", "solid Li₂GeO₃ from the Materials Project"], "adds_to_formation_energy_eV": 1.62}, "unpaired_electrons": {"+1": 0, "0": 1}}, "ground_state": {"method": "r²SCAN", "program": "our DFT code", "energy_above_hull_meV_per_atom": 0, "magnetic_order": "none"}, "notes_on_the_results": {"notes": ["Aligned by the mean electrostatic potential, HSE06's valence-band top lies 0.83 eV below r²SCAN's, and its conduction-band bottom 0.31 eV above r²SCAN's, whose gap is 5.05 eV with the supercell's settings. Unless it is said below, a deep level stays put while those edges move, so its depth changes by that edge's shift.", "At a charge of +1, it has 6 O at 2.03 to 2.29 Å and 6 Li at 2.13 to 2.37 Å. At a charge of −1, it has 3 O at 1.85 to 2.01 Å and 1 Ge at 2.24 Å. At a charge of 0 the defect has the localised electron. 33% of its orbital is on one Ge, with 50% in all on three O nearby. The Ge's 4 bonds to O, of 1.76 to 1.81 Å, lengthen by between 0.11 and 0.15 Å. The Ge moves 0.21 Å relative to those neighbours.", "From its element at 0 K, whatever else that would form, it costs 1.11 eV less.", "The following capture's numbers are only for information, and aren't settled, since the energy of one of its two charges isn't. At a charge of 0 the defect can capture a hole from the valence-band top, which frees 4.96 eV. The atoms then move, by 2.7 amu^½ Å in mass-weighted distance, and give 2.00 eV to phonons, so the emission peaks at 2.96 eV. Of that relaxation, 0.44 eV is the correction for the cell's size, mostly for the ions' polarisation beyond it. The motion and its forces are only those within the cell. By the forces that set off that motion, the phonons' mean energy is 67 meV, and so the Huang–Rhys factor is 30. That makes the band 0.86 eV wide at half its height in the cold, and 0.93 eV at 300 K. The two states' parabolas cross 1.1 eV up, which is the classical barrier to capture without light. Any error in HSE06's gap passes into these energies.", "At a charge of −1 the defect has more electrons than its kind usually holds. The extra electrons may be trapped on the host's atoms beside it, and no run shows whether they would be lower if trapped far away.", "At a charge of 0 the electron is loosely trapped. In our tests such ones came out up to 1.1 eV deeper than in HSE06, so that charge's energy and levels aren't settled. A charge more negative than 0 would be unusual for this defect, and isn't counted. Whether a charge more negative than 0 is stable isn't known, since that turns on an energy that this method can't give.", "These numbers aren't settled, and are only for information. The charges that came out stable are +1, 0 and −1. With the Fermi level at the valence-band top, the formation energy came out at 2.42 eV at a charge of 0 and 8.38 eV at −1. A localised carrier's energy is from an orbital of the distorted cell without it, and moves with its band edge from r²SCAN to HSE06. Counted from the valence-band top, the runs put the level (+1/0) at 4.96 eV and the level (0/−1) at 5.96 eV.", "O₂ is taken as no richer than at 1000 K and 1 bar, and all else is at 0 K. With the Fermi level less than 2.55 eV above the valence-band top its energy is below zero, so it would form until it had pushed the Fermi level back.", "The remaining notes are on the crystal's structure and ground state.", "Learned potentials relaxed some other structures of this formula and put them higher, and DFT didn't calculate them, so one may still be lower."], "on_the_method": {"known_error": "This sort of defect wasn't checked systematically, but donors' levels deeper than 0.1 eV were 0.4 eV from measured ones on average, and anion vacancies' 0.6 eV; formation energies were 0.5 eV off for Schottky and Frenkel pairs, nearly all in halides, and a like calculation of neutral oxygen vacancies was 0.8 eV off."}}, "run_times": {"this_property": ["Our DFT code, r²SCAN single point (18 atoms, 60 k-points): 8 s on 4 vCPUs (Intel Xeon 6975P-C).", "Our DFT code, HSE06 single point (18 atoms, 32 k-points): 9 s on 16 vCPUs (AMD EPYC 9R45).", "Our DFT code, r²SCAN single point with band energies (18 atoms, 108 k-points, bands at 4 k-points): 9 s on 4 vCPUs (Intel Xeon 6975P-C).", "Our DFT code, r²SCAN DFPT Γ-point phonons, permittivity and Born charges with their ground state (18 atoms, 60 k-points, further k-points of its own for the field's response): 24 s on 16 vCPUs (AMD EPYC).", "pydefect, finite-size charge corrections, 10 runs: 2 to 4 s each on 4 vCPUs, summing to 26 s.", "Its runs, timed or not, include those on the perfect crystal, and any on an element, but not those behind its hull of competing phases."]}}